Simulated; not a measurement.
{"formula": "Sc3Ru2Pd", "space_group": "P4/mmm", "property": "relaxed structure and formation energy", "method": {"name": "r²SCAN", "program": "dft", "known_error": "On alloys and other crystals with few anions or none in our tests, it missed measured formation enthalpies by 0.05 eV per atom and volumes by 1.5% on average. Its competing phases and elements may have used one too. Put on one zero, their energies agreed within 0.13 meV per atom in nine of ten, but about one magnetic run in fifty ended in another state."}, "notes": ["A learned potential took the relaxation's first steps, and DFT finished it. No distortion of lower symmetry was looked for, except any that an order of spins or orbitals brings, so the crystal may be unstable against one.", "The hull is built from a list of measured and predicted phases of these elements, in the same method. Most of those were relaxed by a learned potential and then loosely by DFT, which in a few left the potential's cell as it was.", "In our tests the cohesive energies of 22 transition metals missed by 0.4 eV per atom on average, and a compound carries its elements' errors in proportion.", "The states at the Fermi level are averaged over about 0.1 eV.", "A label such as Sc1 counts that element's sites, in the structure's order.", "Our list of phases has no other structure of this formula, so none was compared."], "values": {"formation_energy_eV_per_atom": -0.766, "energy_above_hull_meV_per_atom": 0, "cohesive_energy_eV_per_atom": 5.56, "band_gap_eV": 0.0, "states_at_fermi_level_per_eV_per_atom": 0.41, "unenhanced_sommerfeld_coefficient_mJ_per_K2_per_mol_of_atoms": 0.97, "density_g_per_cm3": 7.33, "volume_Å3_per_atom": 16.74, "magnetic_order": "none", "dimensions_of_bonding": 3, "is_polar": false, "nearest_neighbours_Å": {"Sc–Ru": 2.72, "Sc–Pd": 2.85}, "neighbours": {"Sc1": "8 Ru at 2.80 Å and 6 Sc (2 at 3.10 and 4 at 3.23 Å)", "Sc2": "4 Ru at 2.72 Å, 4 Pd at 2.85 Å and 6 Sc (1 at 3.10, 4 at 3.23 and 1 at 3.41 Å)", "Ru": "8 Sc (4 at 2.72 and 4 at 2.80 Å), 1 Pd at 3.19 Å and 5 Ru (4 at 3.23 and 1 at 3.24 Å)", "Pd": "8 Sc at 2.85 Å, 2 Ru at 3.19 Å and 4 Pd at 3.23 Å"}, "lowest_mixture_of_other_formulas": [{"formula": "Sc2RuPd", "space_group": "P4/mmm", "share_of_atoms": 0.5, "formation_energy_eV_per_atom": -0.845, "structure_is_from": "OQMD"}, {"formula": "Sc6Ru5Pd", "space_group": "Immm", "share_of_atoms": 0.5, "formation_energy_eV_per_atom": -0.666, "structure_is_from": "Alexandria"}], "energy_above_that_mixture_meV_per_atom": -10}, "structure": {"cell": {"a": 3.232, "c": 9.615}, "sites": [["Sc", "1a", 0, 0, 0], ["Sc", "2g", 0, 0, 0.3225], ["Ru", "2h", 0.5, 0.5, 0.1686], ["Pd", "1d", 0.5, 0.5, 0.5]], "relaxed_in": "r²SCAN", "before_relaxation": {"source": "a calculated one from the Open Quantum Materials Database", "space_group": "P4/mmm", "cell": {"a": 3.25, "c": 9.637}, "sites": [["Sc", "1a", 0, 0, 0], ["Sc", "2g", 0, 0, 0.3227], ["Ru", "2h", 0.5, 0.5, 0.1687], ["Pd", "1d", 0.5, 0.5, 0.5]]}}, "notes_on_the_results": {"notes": ["The formation energy is relative to hcp Sc (ferromagnetic in r²SCAN, unlike the real metal; the moments lower it by about 40 meV per atom), hcp Ru and fcc Pd (ferromagnetic in r²SCAN, unlike the real metal; the moments lower it by about 10 meV per atom).", "The relaxed crystal is itself among the listed phases, one from OQMD.", "No lower state came from starting with parallel spins."]}, "run_times": {"relaxation_and_ground_state": ["The learned potential PET-MAD, first guess at the structure, which DFT may not use (6 atoms): 16 s on 4 vCPUs (AMD EPYC).", "r²SCAN single point, 5 runs (6 atoms): from 9 s (100 k-points, spin-polarised) to 18 s (864 k-points) on 4 vCPUs (AMD EPYC), summing to 61 s.", "r²SCAN relaxation (6 atoms, 384 k-points, 5 steps): 20 s on 4 vCPUs (AMD EPYC).", "r²SCAN relaxation (6 atoms, 864 k-points, 4 steps): 12 s on 16 vCPUs (AMD EPYC).", "r²SCAN single point with band energies (6 atoms, 432 k-points, bands at 211 k-points): 24 s on 4 vCPUs (AMD EPYC).", "Together these used 11 vCPU-minutes."]}}